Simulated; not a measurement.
{"formula": "La5Zn2Sn5", "space_group": "C2/m", "property": "relaxed structure and formation energy", "method": {"name": "r²SCAN", "program": "dft", "known_error": "On alloys and other crystals with few anions or none in our tests, it missed measured formation enthalpies by 0.05 eV per atom and volumes by 1.5% on average. Its competing phases and elements may have used any of our builds. Put on one zero, their energies agreed within 0.13 meV per atom in nine of ten, but about one magnetic run in fifty ended in another state."}, "notes": ["The values with spin–orbit coupling rest on a further run, with no atom moved. All the others leave it out.", "The hull is built from a list of measured and predicted phases of these elements, in the same method. Most of those were relaxed by a learned potential and then loosely by DFT, which in a few left the potential's cell as it was.", "The states at the Fermi level are averaged over about 0.1 eV.", "A label such as La1 counts that element's sites, in the structure's order.", "The formation energy is relative to double hcp La, hcp Zn and grey Sn.", "Our list of phases has no other structure of this formula, so none was compared.", "r²SCAN puts grey tin, the reference for Sn, about 0.1 eV per atom too far below white tin, the metal (against the real difference in Mehl et al., arXiv:2010.07168). So a metal's formation energy can be about 0.1 eV too high for each Sn atom, as our fit to measured intermetallics also finds, with a wide scatter. That changes its energy above the hull only where elemental Sn is a competing phase."], "values": {"formation_energy_eV_per_atom": -0.778, "energy_above_hull_meV_per_atom": 67, "cohesive_energy_eV_per_atom": 4.02, "band_gap_eV": 0.0, "states_at_fermi_level_per_eV_per_atom": 0.51, "unenhanced_sommerfeld_coefficient_mJ_per_K2_per_mol_of_atoms": 1.21, "density_g_per_cm3": 6.69, "volume_Å3_per_atom": 29.35, "magnetic_order": "none", "formation_energy_with_spin_orbit_eV_per_atom": -0.781, "band_gap_with_spin_orbit_eV": 0.0, "states_at_fermi_level_with_spin_orbit_per_eV_per_atom": 0.5, "dimensions_of_bonding": 3, "is_polar": false, "nearest_neighbours_Å": {"Zn–Sn": 2.67, "Sn–Sn": 3.09, "La–Sn": 3.28, "La–Zn": 3.29}, "neighbours": {"La1": "4 Zn at 3.29 Å and 6 Sn (2 at 3.39 and 4 at 3.41 Å)", "La2": "7 Sn at 3.33 to 3.52 Å, 3 Zn (2 at 3.39 and 1 at 3.49 Å) and 1 La at 3.61 Å", "La3": "7 Sn at 3.28 to 3.78 Å, 1 Zn at 3.38 Å and 1 La at 3.61 Å", "Zn": "3 Sn at 2.67 Å and 6 La at 3.29 to 3.49 Å", "Sn1": "2 Sn at 3.09 Å and 8 La (4 at 3.38 and 4 at 3.78 Å)", "Sn2": "2 Zn at 2.67 Å (116° apart), 1 Sn at 3.09 Å and 6 La (1 at 3.33, 4 at 3.36 and 1 at 3.39 Å)", "Sn3": "1 Zn at 2.67 Å and 7 La at 3.28 to 3.52 Å"}, "lowest_mixture_of_other_formulas": [{"formula": "LaSn", "space_group": "Cmcm", "share_of_atoms": 0.5, "formation_energy_eV_per_atom": -0.919, "structure_is_from": "the Materials Project"}, {"formula": "LaZnSn", "space_group": "P6_3/mmc", "share_of_atoms": 0.5, "formation_energy_eV_per_atom": -0.77, "structure_is_from": "the Materials Project"}], "energy_above_that_mixture_meV_per_atom": 67}, "structure": {"cell": {"a": 16.416, "b": 4.532, "c": 12.61, "beta": 131.34}, "sites": [["La", "2a", 0, 0, 0], ["La", "4i", 0.1012, 0, 0.4141], ["La", "4i", 0.1909, 0, 0.8154], ["Zn", "4i", 0.36, 0, 0.7493], ["Sn", "2d", 0, 0.5, 0.5], ["Sn", "4i", 0.2521, 0, 0.3244], ["Sn", "4i", 0.4326, 0, 0.1328]], "relaxed_in": "r²SCAN", "before_relaxation": {"source": "a calculated one from the Alexandria database", "space_group": "C2/m", "cell": {"a": 16.559, "b": 4.705, "c": 11.641, "beta": 129.89}, "sites": [["La", "2a", 0, 0, 0], ["La", "4i", 0.1052, 0, 0.4151], ["La", "4i", 0.1904, 0, 0.822], ["Zn", "4i", 0.3595, 0, 0.765], ["Sn", "2d", 0, 0.5, 0.5], ["Sn", "4i", 0.2554, 0, 0.323], ["Sn", "4i", 0.4361, 0, 0.1374]]}}, "notes_on_the_results": {"notes": ["DFT reaches this structure both by itself and after a learned potential has taken the relaxation's first steps. No distortion of lower symmetry was looked for, except any that an order of spins or orbitals brings, so the crystal may be unstable against one.", "No lower state came from starting with parallel or opposed spins."]}, "run_times": {"relaxation_and_ground_state": ["The learned potential PET-MAD, first guess at the structure, which DFT may not use (12 atoms): 13 s on 4 vCPUs (AMD EPYC).", "r²SCAN single point, 4 runs (12 atoms): from 16 s (120 k-points, light settings) to 32 s (30 k-points, spin-polarised) on 4 vCPUs (AMD EPYC), summing to 98 s.", "r²SCAN single point, 9 runs: from 11 s (12 atoms, 108 k-points, spin-polarised, light settings) to 24 s (24 atoms, 60 k-points, spin-polarised, light settings) on 16 vCPUs (AMD EPYC), summing to 2.5 min.", "r²SCAN relaxation, 3 runs (12 atoms): from 7 s (48 k-points, 2 steps) to 22 s (120 k-points, 7 steps) on 16 vCPUs (AMD EPYC), summing to 48 s.", "r²SCAN single point with band energies (12 atoms, 160 k-points, bands at 180 k-points): 31 s on 16 vCPUs (AMD EPYC).", "r²SCAN single point with density of states (12 atoms, 81 k-points, 648-point k-mesh for the density of states): 16 s on 16 vCPUs (AMD EPYC).", "r²SCAN+SOC single point with density of states (12 atoms, 81 k-points, 648-point k-mesh for the density of states): 61 s on 16 vCPUs (AMD EPYC).", "Together these used 88 vCPU-minutes."]}}